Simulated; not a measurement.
{"formula": "Na3POS3", "space_group": "Cmc2_1", "property": "Seebeck coefficient against doping and temperature", "of": {"carriers": "electrons"}, "method": {"name": "Boltzmann equation at a constant relaxation time, on HSE06's bands with spin–orbit coupling, as our own script fitted them to its levels and r²SCAN's", "program": "The DFT code and BoltzTraP2 26.3.1", "known_error": "In our only tests with gaps over 1 eV in r²SCAN, on three oxides and TiCoSb, whose gaps reach 2.2 eV, it fell short of all 14 measured coefficients, typically by a third."}, "notes": ["BoltzTraP2 interpolated the bands from 95 k-points that symmetry leaves distinct, and misses further points near the edges by about 1 meV.", "Each mass is that of one parabolic band with as many electrons and the same conductivity or Seebeck coefficient.", "The values without an axis are for grains of all orientations side by side.", "While one sign of carrier conducts, the coefficient depends on how the relaxation time changes with energy, and not on its length. The second set of values has scattering in proportion to the density of states, which in doped crystals missed measurements by more, nearly always falling short, and sometimes had the wrong sign.", "Doping only moves the Fermi level in the static crystal's bands, which is crude at 10²¹ per cm³. Phonon drag and polarons are left out, and whether the crystal can be so doped or so heated isn't calculated.", "The remaining notes are on the crystal's structure and ground state.", "The gap in r²SCAN is typically 20 to 30% too narrow, by our tests."], "values": {"net_doping_per_cm3": [1e+18, 1e+19, 1e+20, 1e+21], "seebeck_coefficient_microvolt_per_K": {"300 K": [-430, -238, -87, -42], "600 K": [-532, -336, -162, -75], "900 K": [-604, -408, -225, -103]}, "seebeck_coefficient_with_scattering_by_density_of_states_microvolt_per_K": {"300 K": [-372, -184, -46, 5], "600 K": [-463, -268, -93, 1], "900 K": [-519, -322, -136, -13]}, "seebeck_coefficient_by_axis_microvolt_per_K": {"a": {"300 K": [-431, -239, -89, -45], "600 K": [-535, -339, -166, -79], "900 K": [-610, -413, -230, -104]}, "b": {"300 K": [-431, -239, -88, -43], "600 K": [-533, -338, -163, -78], "900 K": [-607, -410, -227, -107]}, "c": {"300 K": [-420, -228, -75, -6], "600 K": [-510, -314, -136, -20], "900 K": [-566, -369, -182, -39]}}, "conductivity_over_relaxation_time_1e18_per_ohm_m_s": {"300 K": [0.051, 0.51, 4.6, 30], "600 K": [0.046, 0.46, 4.2, 29], "900 K": [0.04, 0.4, 3.8, 27]}, "conductivity_over_relaxation_time_by_axis_1e18_per_ohm_m_s": {"a": {"300 K": [0.069, 0.68, 6.3, 45], "600 K": [0.063, 0.62, 5.8, 43], "900 K": [0.056, 0.55, 5.3, 40]}, "b": {"300 K": [0.068, 0.67, 6.1, 40], "600 K": [0.061, 0.61, 5.7, 39], "900 K": [0.054, 0.54, 5.1, 37]}, "c": {"300 K": [0.018, 0.17, 1.4, 4.9], "600 K": [0.014, 0.14, 1.2, 4.4], "900 K": [0.011, 0.11, 0.93, 3.9]}}, "fermi_level_above_the_conduction_band_bottom_eV": {"300 K": [-0.06, 0.0, 0.12, 0.37], "600 K": [-0.19, -0.06, 0.09, 0.35], "900 K": [-0.34, -0.16, 0.04, 0.33]}, "conductivity_mass_in_electron_masses": {"300 K": [0.55, 0.55, 0.61, 0.94], "600 K": [0.61, 0.62, 0.67, 0.98], "900 K": [0.7, 0.71, 0.75, 1.0]}, "seebeck_mass_in_electron_masses": {"300 K": [0.61, 0.61, 0.66, 1.4], "600 K": [0.67, 0.68, 0.73, 1.3], "900 K": [0.79, 0.79, 0.85, 1.2]}, "highest_power_factor_over_relaxation_time_1e10_W_per_m_K2_s": {"300 K": 5.3, "600 K": 16, "900 K": 28}, "doping_at_that_power_factor_per_cm3": {"300 K": 1e+21, "600 K": 1e+21, "900 K": 9e+20}, "seebeck_coefficient_at_that_power_factor_microvolt_per_K": {"300 K": -42, "600 K": -75, "900 K": -109}, "with_a_coefficient_of_at_least_100_microvolt_per_K": {"highest_power_factor_over_relaxation_time_1e10_W_per_m_K2_s": {"300 K": 3.7, "600 K": 13}, "doping_at_that_power_factor_per_cm3": {"300 K": 5e+19, "600 K": 4e+20}, "seebeck_coefficient_at_that_power_factor_microvolt_per_K": {"300 K": -128, "600 K": -100}}, "gap_of_these_bands_eV": 4.08}, "structure": {"cell": {"a": 9.51, "b": 11.568, "c": 5.89}, "sites": [["Na", "4a", 0, 0.1293, 0], ["Na", "8b", 0.202, 0.3825, 0.0459], ["P", "4a", 0, 0.2942, 0.4355], ["O", "4a", 0, 0.3033, 0.1765], ["S", "4a", 0, 0.1199, 0.5208], ["S", "8b", 0.1792, 0.3674, 0.5626]], "relaxed_in": "r²SCAN", "starting_structure": "a measured one from the Crystallography Open Database"}, "ground_state": {"method": "r²SCAN", "program": "dft", "energy_above_hull_meV_per_atom": 0, "magnetic_order": "none"}, "notes_on_the_results": {"notes": ["The bands are r²SCAN's, corrected by a fit to HSE06's own levels at 38 k-points. Near the edges the fit misses a point that is left out of it by about 2 meV, on average.", "The bands have a gap of 4.08 eV, against a gap of 3.42 eV in r²SCAN with spin–orbit coupling.", "Within 0.3 eV of their bottom, the conduction bands have minima at Γ (one valley) and at Γ (one valley, 0.29 eV higher).", "The highest power factor is sought among the dopings of 10¹⁷ to 10²¹ per cm³ that give the coefficient the carriers' own sign, and leave the Fermi level within 0.5 eV of the gap. At 300 and 600 K it is still rising at one of those limits. At 300 and 600 K its coefficient is under 100 μV/K in size, so the carriers' own conduction of heat would leave a poor thermoelectric."]}, "run_times": {"this_property": ["r²SCAN+SOC single point with band energies, 4 runs (16 atoms, 32 k-points): from 18 s (bands at 8 k-points) to 57 s (bands at 69 k-points) on 16 vCPUs (Intel Xeon), summing to 2.3 min.", "Gaussian-process model of a hybrid's correction to the bands, 3 runs: 1 to 2 s each on 4 vCPUs, summing to 5 s.", "HSE06+SOC single point with band energies, 3 runs (16 atoms, 3×3×3 k-mesh, light settings): from 2.2 min (bands at 9 k-points) to 2.8 min (bands at 12 k-points) on 32 vCPUs (Intel Xeon), summing to 7.7 min.", "BoltzTraP2, band interpolation and Boltzmann transport (16 atoms, 22 bands, 95 irreducible k-points): 6 s on 4 vCPUs (Intel Xeon).", "BoltzTraP2, band interpolation and search for valleys (16 atoms, 22 bands, 95 irreducible k-points): 2 s on 4 vCPUs (Intel Xeon).", "Together these used 4.7 vCPU-hours."]}}